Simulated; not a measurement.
{"formula": "CrBO3", "space_group": "R-3c", "property": "a calculation that gave no result", "of": {"calculation": "a search for hops corrected by DFT", "settings": {"ion": "Cr", "by": "interstitial", "directions": 1}}, "method": {"name": "a search for hops corrected by DFT, for the crystal as relaxed in r²SCAN+U (U = 1 eV on Cr)", "program": "UPET 0.3.1, and the DFT code"}, "notes": ["The remaining notes are on the crystal's structure and ground state.", "In our tests on oxides, the gap in r²SCAN with a U missed measured ones by 0.5 eV on average, and was about as often too wide as too narrow.", "r²SCAN+U can choose the wrong magnetic order, or give one to a crystal that really has none."], "caution": "The crystal's structure or ground state is in some doubt; see the notes after the results.", "structure": {"cell": {"a": 4.585, "c": 14.305}, "sites": [["Cr", "6b", 0, 0, 0], ["B", "6a", 0, 0, 0.25], ["O", "18e", 0.3, 0, 0.25]], "relaxed_in": "r²SCAN+U (U = 1 eV on Cr)", "starting_structure": "a measured one from the Crystallography Open Database"}, "ground_state": {"method": "r²SCAN+U", "program": "dft", "energy_above_hull_meV_per_atom": 0, "magnetic_order": "ferromagnetic", "kind_of_order_is_decided_in_this_method": false}, "notes_on_the_results": {"notes": ["No barrier is given for interstitial Cr, since DFT didn't settle the saddle in 10 steps from the learned potential's structure. The search ran in the learned potential PET-OMat, in a supercell of 80 atoms that repeats every 9.2 Å, with the crystal's lattice held. The interstitial is made by adding Cr³⁺, against a uniform background charge. A real interstitial may take a lower charge than that. As the potential relaxes it in this supercell, without DFT, the interstitial can rest in several forms. Form A is at (0.00, 0.00, 0.16), with 6 O at 1.95 to 2.00 Å and 1 B at 1.99 Å. Form B, which is 0.56 eV higher, is a pair of Cr atoms 2.51 Å apart that share one Cr site. In r²SCAN+U, form A is the lowest, and form B is 1.19 eV higher. Energies are counted from the interstitial's lowest form, and the potential's values, in the same supercell, are in brackets. Those values, all of the potential's other figures below and the lengths of the hops come from structures that the potential relaxed and DFT didn't. The interstitial's hops calculated in r²SCAN+U are one from form A to form B, in which 2 atoms move together, by 1.42 and 1.26 Å, with its saddle at 2.65 eV (0.80); one from form B to form B, in which 3 atoms move, but not in step, by 2.44, 1.26 and 1.25 Å, at 2.97 eV (1.23). DFT's steps broke off before they had settled the saddle at 2.97 eV, so that energy is only the last step's, and is no result. The potential's own energies, on structures that it relaxed and DFT didn't, give 0.80 eV in this supercell. Taken as they stand, DFT's give a path in the ab plane at 2.65 eV. That figure comes from a run that broke down, so it is no result. The potential's own figures are also in doubt, since the interstitial's forms shift against each other by 0.51 eV between supercells of 80 and 320 atoms. Within one search, any second potential only recalculates the energies, with no atom moved, and its figures aren't given here.", "The remaining notes are on the crystal's structure and ground state.", "The magnetic order is undecided, since the lowest states are too close to rank with confidence.", "The gap depends on the order: in r²SCAN+U and on the same k-points, another state, with opposed spins and no net moment, has a gap that is 0.26 eV wider."]}, "run_times": {"this_calculation": ["The learned potential PET-OMat, relaxations and nudged elastic bands for an interstitial's hops, then single points of the smaller cell in MACE-MPA-0 (81 atoms, at least 17 paths, minima and saddles relaxed again with 321 atoms): 49 min on 16 vCPUs (Intel Xeon).", "The learned potential PET-OMat, finite-difference Hessian to precondition DFT's steps, 4 runs (81 atoms): 61 to 64 s each on 4 vCPUs (AMD EPYC), summing to 4.2 min.", "r²SCAN+U single point, 3 runs (81 atoms, 1 k-point, spin-polarised, charged cell): 40 to 44 s each on 4 vCPUs (AMD EPYC), summing to 2.1 min.", "r²SCAN+U single point, 26 runs (81 atoms, 1 k-point, spin-polarised, charged cell): 22 to 57 s each on 4 vCPUs (AMD EPYC), summing to 16 min.", "Together these used 14 vCPU-hours."]}}